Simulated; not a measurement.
{"material": "amorphous Al₆₈Y₃₂ oxide", "nominal_atomic_percent": {"Al": 27.2, "O": 60.0, "Y": 12.8}, "how_its_cells_were_made": "The learned potential PET-MAD-S 1.6 cooled 6 melts of about 100 atoms (starting temperature 3500 to 3900 K) at 76 to 85 K/ps, with its pressure corrected to DFT's, to 45% of their starting temperature, and then to 300 K in a few ps. VASP, in r²SCAN+rVV10 without spin, then relaxed each glass's atoms and volume at 0 K. Springs kept the hot anions from pairing. So fast a quench leaves more disorder than a real glass has, and the composition may really crystallise or unmix.", "cell": "Number 5 of 6. One cell's values scatter about the glass's.", "atoms_in_the_cell": {"Al": 27, "O": 60, "Y": 13}, "structure": {"method": "A learned potential's quench, last relaxed in r²SCAN+rVV10 by our DFT code.", "cubic_cell_side_angstrom": 10.756, "positions_angstrom": {"Al": [[8.69, 8.63, 5.65], [6.58, 10.75, 7.0], [7.74, 5.82, 6.22], [2.62, 8.22, 6.99], [9.48, 1.69, 4.59], [4.74, 6.54, 10.71], [4.23, 8.49, 4.22], [7.62, 7.81, 8.37], [9.48, 1.17, 7.25], [10.41, 7.78, 2.94], [10.19, 1.11, 9.86], [2.22, 1.09, 0.59], [1.42, 2.64, 5.55], [4.87, 9.51, 8.92], [7.51, 2.45, 8.99], [9.82, 7.42, 10.54], [10.51, 9.02, 8.1], [5.81, 4.91, 2.22], [2.98, 6.63, 2.53], [0.52, 2.82, 2.51], [6.5, 7.34, 3.9], [1.73, 2.38, 8.58], [4.65, 1.77, 9.93], [3.02, 5.34, 8.3], [7.2, 2.85, 5.5], [10.65, 10.66, 2.0], [6.2, 4.84, 8.66]], "O": [[2.7, 10.21, 0.49], [8.45, 1.69, 10.28], [2.19, 1.09, 4.65], [7.11, 3.94, 1.53], [0.64, 9.25, 2.7], [6.72, 4.52, 5.65], [1.95, 3.71, 2.07], [10.34, 6.02, 3.29], [3.49, 8.34, 2.65], [0.98, 8.87, 6.88], [9.96, 3.43, 1.56], [7.69, 7.26, 5.16], [6.94, 6.37, 7.7], [9.03, 8.35, 7.36], [10.19, 2.34, 8.47], [10.09, 8.36, 4.63], [9.92, 10.66, 0.43], [6.06, 1.51, 5.86], [6.61, 9.23, 8.43], [9.47, 7.65, 1.47], [4.65, 0.56, 3.28], [0.79, 4.11, 6.37], [10.1, 5.65, 10.38], [7.84, 4.03, 8.37], [7.7, 0.98, 7.97], [6.09, 5.7, 10.16], [9.5, 0.66, 3.09], [8.84, 2.5, 6.14], [6.95, 0.11, 1.56], [3.78, 1.9, 0.75], [3.31, 8.75, 8.5], [1.14, 1.21, 1.99], [0.13, 2.75, 4.22], [7.5, 9.95, 5.69], [1.55, 1.63, 7.02], [3.16, 6.13, 9.89], [5.9, 2.89, 9.47], [8.33, 8.06, 9.93], [9.45, 5.72, 6.46], [5.34, 0.11, 10.06], [4.6, 4.8, 7.75], [4.89, 10.49, 7.37], [7.79, 2.24, 3.92], [5.01, 7.01, 4.76], [3.14, 9.05, 5.48], [9.99, 10.64, 8.53], [3.16, 3.22, 5.34], [2.54, 6.02, 4.1], [4.39, 5.9, 1.6], [5.89, 8.95, 3.48], [6.93, 6.23, 2.67], [10.07, 0.39, 5.75], [1.72, 4.17, 8.9], [1.13, 1.69, 10.13], [2.49, 6.44, 6.99], [0.31, 8.17, 9.54], [1.7, 6.77, 1.31], [4.77, 8.32, 10.59], [4.98, 4.01, 3.46], [3.44, 1.88, 8.68]], "Y": [[2.31, 8.28, 10.49], [1.05, 10.01, 4.89], [8.14, 2.1, 1.67], [3.53, 2.43, 3.17], [8.84, 5.41, 1.74], [10.07, 4.46, 8.06], [6.67, 0.22, 3.87], [7.7, 10.22, 10.33], [0.61, 5.88, 5.24], [4.72, 10.02, 1.47], [4.32, 5.05, 5.4], [3.71, 1.24, 6.45], [1.39, 4.88, 0.33]]}}, "density": {"method": "The volume that VASP's r²SCAN+rVV10 gave after the learned potential's quench.", "known_error": "It was 4% from the measured density (root mean square) in 45 oxide glasses and dense films.", "g_per_cm3": 3.8}, "thermal_conductivity": {"method": "Calculated by the harmonic theory of Allen and Feldman, in r²SCAN+rVV10 without spin, by our plane-wave PAW DFT code. That relaxed the cell's atoms again at its volume, to 0.003 eV/Å, and found its force constants by perturbation theory, at 500 eV and Γ. They were interpolated to 4×4×4 wavevectors, with the long-ranged forces of the Born charges. A mode's diffusivity sums its couplings to the others by the heat flux, and we gave that sum's delta function a Gaussian's standard deviation of 1.3 meV, which is four spacings of the lower half of the modes. The modes have Bose–Einstein statistics, and the structure is frozen at every temperature. Anharmonicity, the long free paths of sound waves, any electrons' heat and a film's interfaces are left out.", "known_error": "It usually reads low, and it failed its check on films. For about 55 bulk oxide glasses at room temperature, it gave a median 0.8 of the measured value, and 0.65 to 1.1 for eight in ten. About a quarter of those were measured as diffusivities, which we multiplied by our own heat capacities. For 19 oxide and nitride films the median was 0.8 too, but that range was 0.5 to 1.6, and it predicted the changes between one laboratory's films no better than assuming none. In–Zn and In–Ga–Zn oxides read 0.45 to 0.75, and no oxide of Hf or Zr could be checked. Other temperatures are nearly unchecked, and the cold values can be much lower still, as Si₃N₄'s was at 100 K.", "at_300_k_w_per_m_k": 1.07, "along_x_y_and_z_at_300_k_w_per_m_k": [1.07, 0.964, 1.18], "by_temperature_w_per_m_k": {"100 K": 0.48, "150 K": 0.704, "200 K": 0.867, "250 K": 0.985, "300 K": 1.07, "400 K": 1.18, "500 K": 1.25, "600 K": 1.28}}, "dielectric_response": {"method": "Perturbation theory in r²SCAN+rVV10 by our DFT code, on a shifted 2×2×2 mesh, with the ions' part from the harmonic modes at Γ. One soft mode can dominate that part in a cell.", "known_error": "These weren't themselves checked against measurements. In 356 oxide cells both constants were a median 2% above those of a method in VASP, whose static constant erred by about 25% against measured oxides. That one was 1.6 to 1.8 times too high for five of nine films with much La or Zr, and only 0.4 to 0.6 of the four highest measured constants, those of Nb₂O₅, SrTa₂O₆, LaLuO₃ and a bismuth borate.", "electronic_dielectric_constant": 3.12, "static_dielectric_constant": 10.8, "mean_born_charges_e": {"Al": 2.7, "O": -1.99, "Y": 3.59}}, "run_times": ["r²SCAN+rVV10 relaxation, perturbation theory with a field and Allen–Feldman sums in our DFT code (100 atoms): 408 s on 16 vCPUs (AMD EPYC)."]}